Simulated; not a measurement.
{"formula": "Pt5Zn2Sn", "space_group": "Pbam", "property": "band gap", "method": {"name": "HSE06, without phonons or spin–orbit coupling", "program": "dft", "known_error": "In our tests HSE06 closed several narrow gaps, of up to 0.3 eV, and an optical one of 0.75 eV. A zero can also be false where the real crystal has a lower symmetry."}, "values": {"band_gap_eV": 0.0, "band_gap_with_spin_orbit_eV": null}, "structure": {"cell": {"a": 5.594, "b": 10.974, "c": 4.022}, "sites": [["Pt", "2a", 0, 0, 0], ["Pt", "4g", 0.0477, 0.2574, 0], ["Pt", "4h", 0.2239, 0.6163, 0.5], ["Zn", "4h", 0.1898, 0.8581, 0.5], ["Sn", "2c", 0, 0.5, 0]], "relaxed_in": "r²SCAN", "starting_structure": "a calculated one from the Alexandria database"}, "ground_state": {"method": "r²SCAN", "program": "dft", "energy_above_hull_meV_per_atom": 18, "band_gap_eV": 0.0, "band_gap_with_spin_orbit_eV": 0.0, "magnetic_order": "none"}, "notes_on_the_results": {"notes": ["HSE06 with spin–orbit coupling wasn't run, since so plain a metal would have no gap with it either."]}, "run_times": {"this_property": ["HSE06 single point with band energies (16 atoms, 64 k-points, bands at 10 k-points): 53 s on 16 vCPUs (AMD EPYC)."]}}